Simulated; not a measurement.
{"step": "Ru(dmbd)* → Ru(CH3C(CH)C(CH2)CH3)* + H*", "abbreviations": {"dmbd": "2,3-dimethylbutadiene, C6H10"}, "face": "CsCl-type RuSi(110)", "about": "Part of a network of reactions for the thermal atomic layer deposition of RuSi on itself. The slab was cut from the crystal at rev-vdW-DF2's lattice (a = 2.931 Å), and is 6.3 Å thick, with its lowest 50% of atoms held and Ru and Si outermost. In rev-vdW-DF2 it had the lowest surface energy of 8 endings of 5 low-index faces that aren't polar, each in its smallest cell, at chemical potentials midway between those of the film's equilibria with its two neighbouring solids. In rev-vdW-DF2's tests of this slab with Cl, CO and an adatom, a finer k-mesh than the energies' moved an energy of adsorption by up to 0.03 eV (1.5%), a wider cell (where the site was the same) by 0.02 eV (1.1%), and more held layers by 0.04 eV (2.2%), where the percentages are of those energies' mean size. The film is taken to be this form of the crystal, though it may grow in another, or be amorphous.", "method": "Plane-wave PAW DFT in our DFT code. rev-vdW-DF2 made the structures and vibrations, from starts that learned potentials proposed, and r²SCAN+rVV10, optB88-vdW and RPBE are single points on those structures. optB88-vdW is close kin to rev-vdW-DF2, so their agreement shows little, and RPBE has no dispersion, so it binds large fragments too weakly. A star marks what is adsorbed. Each fragment is alone in its cell on a clean face, where a film that grows is crowded and rough. Energies are electronic, with no zero-point energy unless they say so. The slab is Ru32Si32, with its lowest 32 atoms held, in a cell of 0.97 nm² by 25 Å, with a dipole correction. Its k-mesh is 2×2 shifted for structures and 3×3 for energies, which are extrapolated from a Gaussian smearing of 0.2 eV. Each energy had a search for lower electronic states. rev-vdW-DF2's also tested for a magnet, and the other methods have spin only where it found one. Wavenumbers are with the slab held still, so by the reduced mass the stretch of a bond to one of its atoms is too low, by up to about half where that atom is much the lighter. Reactants and products are each at their lowest found, and apart, from runs that aren't among those timed here. Atoms count as bonded within 1.22 times the sum of their covalent radii plus 0.1 Å, and hollows of different stacking aren't told apart.", "search": "The learned potential PET-MAD began 18 scans and 40 guesses with the bonds half made, and refined the lowest, which it also tried at 24 other places. Another learned potential climbed from 32 copies of the lowest tops. DFT tried 3 of the lowest paths, and a lower one may exist. Moves between sites and conformers are taken to be faster than the step. One calculator jumped between all these structures, which is the likely cause of any warning on its trajectory's energy.", "known_errors": ["Against 15 barriers of small molecules on Ru, Rh, Ir and NiAl, derived from measurements (three are those of functionals that match molecular beams, one of them RPBE), the mean absolute error was 0.41 eV (46% of the mean size) in rev-vdW-DF2, 0.50 (55%) in r²SCAN+rVV10, 0.35 (39%) in optB88-vdW and 0.16 (18%) in RPBE. On average rev-vdW-DF2 put the 7 from the gas 0.56 eV (77%) too low, the 5 splittings on the surface 0.29 eV (31%) too low and the 3 recombinations 0.28 eV (22%) too high. In rev-vdW-DF2, 29 differences between them of over 0.2 eV (0.87 on average) were 58% off, and 86% had the right sign. So rev-vdW-DF2 missed our pass mark (0.2 eV and 25%, with differences under 50% off and 85% right in sign). RPBE met it. Trends between faces are barely tested. No measured case had a halogen, a precursor or a large ligand, or was on Mo or a silicide.", "In all 26 whole reactions that were checked against tabulated enthalpies (of metal halides, carbonyls and RuO₄), all four methods put the way from the gaseous precursor to the film too far uphill, by a mean 1.6 to 1.9 eV a molecule (47% to 57% of the mean size). Their spread doesn't show this error, and how it's shared among the steps is unknown.", "A random 162 steps were searched again on PET-MAD alone, about three times as hard and from another seed. In rev-vdW-DF2 its top was over 0.1 eV lower (about 14% of a typical barrier) in 24, and that much higher in 11. Only 10 of the lower ones were converged saddles that lead to the products, and those were at most 0.5 eV lower.", "As a test of the program alone, VASP made r²SCAN+rVV10 single points on the same structures for 1099 steps of smaller fragments without spin. Its barriers differed from our DFT code's by a mean 0.004 eV (0.6% of their mean size), and by at most 0.03."], "outcome": "The top is a saddle that was converged on DFT's forces, with a negative curvature along its mode. DFT relaxations from its two sides gave the structures before and after it. Those could stop at 0.05 eV/Å, so either may be a shelf and no true minimum.", "top_above_the_reactants_eV": {"rev-vdW-DF2": 1.06, "r²SCAN+rVV10": 1.11, "optB88-vdW": 1.21, "RPBE": 1.26, "range": "0.20 eV, 17% of their mean size (0.15 eV without RPBE)"}, "reaction_energy_eV": {"rev-vdW-DF2": 0.6, "r²SCAN+rVV10": 0.66, "optB88-vdW": 0.72, "RPBE": 0.8, "range": "0.20 eV, 29% of their mean size (0.12 eV without RPBE)", "signs": "agree"}, "rates": {"about": "By transition-state theory, at kT/h over the highest in free energy of the top and the two sides, with no tunnelling, diffusion or count of equivalent paths. Where two fragments meet, a constant is per site, and is to be multiplied by both coverages. The adsorbate's atoms vibrate harmonically on a rigid slab, with imaginary modes and those under 50 cm⁻¹ raised to that, which understates the entropy of what is loosely bound.", "°C": [200, 300, 400], "forward": {"rev-vdW-DF2_zero_point_change_to_the_top_eV": -0.18, "rev-vdW-DF2_prefactor_over_the_top_at_300_°C_per_s": "5.1e+12", "log10_rate_constant_per_s": {"rev-vdW-DF2": [3.3, 5.0, 6.2], "r²SCAN+rVV10": [2.7, 4.5, 5.8], "optB88-vdW": [1.7, 3.7, 5.1], "RPBE": [1.1, 3.2, 4.6], "range": [2.2, 1.8, 1.6], "range_without_RPBE": [1.6, 1.3, 1.1]}}, "backward": {"rev-vdW-DF2_zero_point_change_to_the_top_eV": -0.01, "rev-vdW-DF2_prefactor_over_the_top_at_300_°C_per_s": "5.2e+12", "log10_rate_constant_per_s": {"rev-vdW-DF2": [7.9, 8.8, 9.4], "r²SCAN+rVV10": [8.0, 8.8, 9.4], "optB88-vdW": [7.6, 8.5, 9.1], "RPBE": [7.9, 8.7, 9.4], "range": [0.4, 0.3, 0.3], "range_without_RPBE": [0.4, 0.3, 0.3]}}}, "in_rev-vdW-DF2": {"apart": {"Ru(dmbd)*": "Ru to 2 Ru and 2 Si", "Ru(CH3C(CH)C(CH2)CH3)*": "Ru to 2 Ru and 2 Si; C to 1 Ru", "H*": "H to 1 Ru"}, "along_the_path": {"before": {"eV_against_the_top_on_the_structures_mesh": -1.08, "parting_C2–H4_Å": 1.09, "bonded": "Ru to 2 Ru and 2 Si"}, "top": {"eV_against_the_top_on_the_structures_mesh": 0.0, "parting_C2–H4_Å": 1.84, "bonded": "Ru to 2 Ru and 2 Si; C to 1 Ru; H to 1 Ru"}, "after": {"eV_against_the_top_on_the_structures_mesh": -0.02, "parting_C2–H4_Å": 2.16, "bonded": "Ru to 2 Ru and 2 Si; C to 1 Ru; H to 1 Ru and 1 Si"}}, "at_the_top": {"bonds_to_the_slab_Å": {"Ru1–Si(s)": [2.33, 2.38], "Ru1–Ru(s)": [2.54, 2.83], "C2–Ru(s)": [2.17], "H4–Ru(s)": [1.65]}, "own_bonds_Å": {"Ru1–C2": 2.02, "Ru1–C5": 2.24, "C2–C5": 1.46, "C5–C6": 1.51, "Ru1–C10": 2.24, "C5–C10": 1.43, "Ru1–C11": 2.19, "C10–C11": 1.43, "C10–C14": 1.51}, "bader_charge_e": -0.42, "bader_charges_e": {"Ru1": -0.05, "C2": -0.26, "C5": -0.06, "C6": 0.02, "C10": -0.06, "C11": -0.15, "C14": 0.03}, "work_function_eV": {"clean": 5.14, "with_it": 4.06}, "d_band_centre_of_the_bonded_atoms_when_clean_eV": -1.33, "largest_move_of_a_slab_atom_Å": 0.33, "wavenumbers_cm-1": "474i 45 77 94 107 131 145 164 170 211 231 318 353 414 431 438 480 542 565 611 687 722 812 851 897 964 976 980 1012 1038 1123 1227 1316 1340 1360 1365 1410 1426 1432 1445 1455 1844 2826 2934 2978 2996 3001 3022 3030 3034 3113", "structure_Å": "Ru1 0.00 0.00 1.60; C2 -1.24 1.50 2.15; H3 -0.88 2.48 2.50; H4 -2.83 1.93 1.34; C5 -1.67 0.42 3.03; C6 -3.10 -0.04 3.14; H7 -3.30 -0.49 4.12; H8 -3.80 0.80 3.01; H9 -3.37 -0.80 2.37; C10 -0.64 -0.28 3.73; C11 0.70 0.21 3.67; H12 0.92 1.28 3.70; H13 1.50 -0.43 4.04; C14 -0.92 -1.62 4.35; H15 -1.33 -1.48 5.37; H16 0.01 -2.20 4.44; H17 -1.64 -2.21 3.77; Si(s) 0.80 1.58 0.01; Si(s) -1.20 -1.24 0.04; Ru(s) 1.58 -0.95 -0.14; Ru(s) -1.88 1.46 0.08"}}, "run_times": ["a search for a fragment's poses with the learned potential PET-MAD (81 atoms): 571 s on 16 vCPUs (AMD EPYC).", "a search for a step's saddles with the learned potential PET-MAD (81 atoms): 735 s on 16 vCPUs (AMD EPYC).", "rev-vdW-DF2 search for a saddle and its ends in our DFT code, with the learned potential PET-MAD choosing the steps, 2 runs (81 atoms): 456 to 689 s each on 16 vCPUs (AMD EPYC, Intel Xeon).", "rev-vdW-DF2 relaxation of a slab in our DFT code (64 atoms): 22 s on 16 vCPUs (AMD EPYC).", "rev-vdW-DF2 single point on a slab in our DFT code, with a search for lower electronic states, 3 runs (64 to 81 atoms): 13 to 222 s each on 16 vCPUs (AMD EPYC).", "r²SCAN+rVV10 single point on a slab in our DFT code, with a search for lower electronic states, 2 runs (64 to 81 atoms): 79 to 150 s each on 16 vCPUs (AMD EPYC, Intel Xeon).", "optB88-vdW single point on a slab in our DFT code, with a search for lower electronic states, 2 runs (64 to 81 atoms): 22 to 34 s each on 16 vCPUs (AMD EPYC).", "RPBE single point on a slab in our DFT code, with a search for lower electronic states, 2 runs (64 to 81 atoms): 19 to 41 s each on 16 vCPUs (AMD EPYC, Intel Xeon).", "searches for saddles and their ends with a learned potential, and not DFT (81 atoms): 7 s on one shared H100.", "rev-vdW-DF2 force constants of an adsorbate by finite differences in our DFT code, 3 runs (81 atoms): 383 to 547 s each on 16 vCPUs (AMD EPYC, Intel Xeon)."]}